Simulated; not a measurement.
{"formula": "Mg2Co3O8", "space_group": "P-1", "property": "altermagnetism and spin splitting", "method": {"name": "r²SCAN+U (U = 2.3 eV on Co)", "program": "dft", "known_error": "Its classing of a given order agreed with a second analysis for all 137 antiferromagnets in our tests, so it is as sure as the calculated order and structure."}, "notes": ["These values belong to the calculated collinear order, which may well not be the real one, and another order would have others.", "The remaining notes are on the crystal's structure and ground state.", "In our tests on oxides, the gap in r²SCAN with a U missed measured ones by 0.5 eV on average, and was about as often too wide as too narrow.", "r²SCAN+U can choose the wrong magnetic order, or give one to a crystal that really has none.", "With a U, an order of the d orbitals can distort a crystal far more than it really does."], "structure": {"cell": {"a": 4.752, "b": 5.6, "c": 5.744, "alpha": 61.2, "beta": 72.34, "gamma": 89.64}, "sites": [["Mg", "2i", 0.1602, 0.7207, 0.5518], ["Co", "1a", 0, 0, 0], ["Co", "2i", 0.4954, 0.2587, 0.9977], ["O", "2i", 0.0975, 0.6644, 0.2201], ["O", "2i", 0.1007, 0.1161, 0.2225], ["O", "2i", 0.4147, 0.1, 0.79], ["O", "2i", 0.4356, 0.5967, 0.7877]], "relaxed_in": "r²SCAN+U (U = 2.3 eV on Co)", "starting_structure": "a calculated one from the Materials Project"}, "values": {"is_altermagnet": false, "largest_spin_moment_within_a_sphere_μB": 0.9}, "ground_state": {"method": "r²SCAN+U", "program": "dft", "energy_above_hull_meV_per_atom": 90, "magnetic_order": "antiferromagnetic"}, "notes_on_the_results": {"notes": ["In the calculated order, spins are opposed in all of the Co2–Co2 pairs at 2.72 Å and in none of the Co1–Co2 pairs at 2.77 Å. An element's sites are numbered as they come in the structure. The real crystal's pattern can be another.", "It isn't an altermagnet, since a translation takes one spin's atoms to the other's, which makes the two spins' bands the same at every k-point. None of the orders that were searched is one.", "The remaining notes are on the crystal's structure and ground state.", "The crystal's relaxation began in space group C2/m with 13 atoms in the primitive cell, and didn't keep that symmetry.", "Another structure of this formula, one from the Materials Project in space group P6_3mc, lies 12 meV per atom below the crystal."]}}